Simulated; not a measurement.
{"formula": "ZrSn2", "space_group": "Fddd", "property": "shifts of the vibrations at Γ with pressure", "method": {"name": "harmonic modes at Γ, from force constants by perturbation theory in r²SCAN, in cells with 2% less and more volume, with the shape and atoms relaxed", "program": "The DFT code, with our own scripts for the modes and their slopes", "known_error": "In our only test on a metal, Sb, the slope was nearly twice the measured one, while in 14 insulators without moments, half of 62 measured slopes, all under 10 cm⁻¹ per GPa, were met within 0.4."}, "notes": ["A Grüneisen parameter is −d ln ν/d ln V, and a slope is that times the frequency over the bulk modulus, both at zero pressure and 0 K.", "In our tests, two codes' Grüneisen parameters differed by up to 0.15 for lines above 170 cm⁻¹, and mostly by up to 0.4 for those from 90 to 150, and none under 90 was compared. For a line near 90 cm⁻¹ that pressure softens fast, they were −5.9 and −4.4.", "In our tests on 20 non-magnetic metals in r²SCAN, 1.5 times the k-points along each axis changed the highest line's Grüneisen parameter by 3% or less in 18, and by 10 and 14% in the other two.", "The k-points can move a metal's low modes far: in our tests a denser mesh raised one by half in one metal, and made a large imaginary one real in another.", "The values leave out spin–orbit coupling."], "caution": "Some of these results are doubtful; see the notes after them.", "structure": {"origin_choice": 2, "cell": {"a": 5.692, "b": 9.658, "c": 9.952}, "sites": [["Zr", "8a", 0.125, 0.125, 0.125], ["Sn", "16f", 0.125, 0.456, 0.125]], "relaxed_in": "r²SCAN", "starting_structure": "a calculated one from the Materials Project"}, "values": {"highest_mode_slope_cm-1_per_GPa": 3.5, "highest_mode_gruneisen_parameter": 1.48, "least_gruneisen_parameter_of_modes_from_50_cm-1": 0.9, "modes": [{"frequency_cm-1": 64, "symmetry": "B3u", "allowed_in": "infrared", "gruneisen_parameter": 2.8, "slope_cm-1_per_GPa": 1.9, "kinetic_energy_and_motion": "Sn 78%, Zr 22%"}, {"frequency_cm-1": 89, "symmetry": "B2g", "allowed_in": "Raman", "gruneisen_parameter": 0.9, "slope_cm-1_per_GPa": 0.9, "kinetic_energy_and_motion": "Sn 78%, Zr 22%"}, {"frequency_cm-1": 95, "symmetry": "B1g", "allowed_in": "Raman", "gruneisen_parameter": 1.0, "slope_cm-1_per_GPa": 1.0, "kinetic_energy_and_motion": "Sn 62%, Zr 38%"}, {"frequency_cm-1": 100, "symmetry": "B3g", "allowed_in": "Raman", "gruneisen_parameter": 2.2, "slope_cm-1_per_GPa": 2.5, "kinetic_energy_and_motion": "Sn 94%"}, {"frequency_cm-1": 109, "symmetry": "B1u", "allowed_in": "infrared", "gruneisen_parameter": 1.9, "slope_cm-1_per_GPa": 2.3, "kinetic_energy_and_motion": "Sn 87%"}, {"frequency_cm-1": 110, "symmetry": "Ag", "allowed_in": "Raman", "gruneisen_parameter": 2.3, "slope_cm-1_per_GPa": 2.8, "kinetic_energy_and_motion": "Sn 100%"}, {"frequency_cm-1": 129, "symmetry": "B3g", "allowed_in": "Raman", "gruneisen_parameter": 1.7, "slope_cm-1_per_GPa": 2.4, "kinetic_energy_and_motion": "Sn 54%, Zr 46%"}, {"frequency_cm-1": 136, "symmetry": "B2g", "allowed_in": "Raman", "gruneisen_parameter": 2.6, "slope_cm-1_per_GPa": 3.8, "kinetic_energy_and_motion": "Zr 78%, Sn 22%"}, {"frequency_cm-1": 137, "symmetry": "Au", "allowed_in": "neither Raman nor infrared", "gruneisen_parameter": 2.1, "slope_cm-1_per_GPa": 3.1, "kinetic_energy_and_motion": "Sn 100%"}, {"frequency_cm-1": 156, "symmetry": "B2u", "allowed_in": "infrared", "gruneisen_parameter": 1.7, "slope_cm-1_per_GPa": 2.9, "kinetic_energy_and_motion": "Zr 72%, Sn 28%"}, {"frequency_cm-1": 161, "symmetry": "B1g", "allowed_in": "Raman", "gruneisen_parameter": 1.8, "slope_cm-1_per_GPa": 3.2, "kinetic_energy_and_motion": "Sn 89%"}, {"frequency_cm-1": 175, "symmetry": "B3u", "allowed_in": "infrared", "gruneisen_parameter": 1.71, "slope_cm-1_per_GPa": 3.3, "kinetic_energy_and_motion": "Zr 50%, Sn 50%"}, {"frequency_cm-1": 191, "symmetry": "B3g", "allowed_in": "Raman", "gruneisen_parameter": 1.59, "slope_cm-1_per_GPa": 3.3, "kinetic_energy_and_motion": "Sn 52%, Zr 48%"}, {"frequency_cm-1": 205, "symmetry": "B1u", "allowed_in": "infrared", "gruneisen_parameter": 1.43, "slope_cm-1_per_GPa": 3.2, "kinetic_energy_and_motion": "Zr 60%, Sn 40%"}, {"frequency_cm-1": 215, "symmetry": "B1g", "allowed_in": "Raman", "gruneisen_parameter": 1.48, "slope_cm-1_per_GPa": 3.5, "kinetic_energy_and_motion": "Zr 51%, Sn 49%"}], "bulk_modulus_GPa": 92, "percent_change_of_axes_for_1_percent_of_volume": {"a": 0.39, "b": 0.42, "c": 0.18}}, "ground_state": {"method": "r²SCAN", "program": "dft", "energy_above_hull_meV_per_atom": 0, "magnetic_order": "none"}, "notes_on_the_results": {"notes": ["If it's really a metal, free electrons largely hide the infrared lines.", "A separate calculation of its harmonic spectrum, by frozen waves, found no imaginary mode at its own wavevectors.", "The remaining notes are on the crystal's structure and ground state.", "Learned potentials relaxed some other structures of this formula and put them higher, and DFT didn't calculate them, so one may still be lower."]}, "run_times": {"this_property": ["r²SCAN relaxation in a fixed cell, 6 runs (6 atoms, 9×9×9 k-mesh): from 7 s to 11 s (both of those: 3 steps) on 16 vCPUs (AMD EPYC), summing to 49 s.", "r²SCAN DFPT Γ-point phonons with their ground state, 3 runs (6 atoms, 9×9×9 k-mesh): 4.9 to 5.8 min each on 16 vCPUs (AMD EPYC), summing to 16 min.", "Together these used 4.4 vCPU-hours."]}}